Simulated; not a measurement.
{"series": "SiCl2F* → SiClF* + Cl*, on the clean faces of conductors", "what_changes": "the face", "about": "These values are gathered from the members' own records, and the series may have further members that aren't given here. A pair of members is compared in the methods that have both. The methods disagree on it if two put it in opposite orders, each by more than any stated margin, and it's otherwise too close to tell if one is within that margin. Signs are counted likewise. A percentage is null where the mean size is within the margin. Agreement between methods doesn't show that they're right.", "quantities": [{"quantity": "the reaction's energy, in eV", "methods_and_checks": ["Plane-wave PAW DFT. rev-vdW-DF2 made the structures and vibrations, from starts that learned potentials proposed, and r²SCAN+rVV10, optB88-vdW and RPBE are single points on those structures. optB88-vdW is close kin to rev-vdW-DF2, so their agreement shows little, and RPBE has no dispersion, so it binds large fragments too weakly. A star marks what is adsorbed. Each fragment is alone in its cell on a clean face, where a film that grows is crowded and rough. Energies are electronic, with no zero-point energy unless they say so. Against 9 binding energies of H, O and small molecules on Ru, Rh and Ir, derived from measurements, the mean absolute error was 0.33 eV (29% of the mean size) in rev-vdW-DF2, 0.49 (43%) in r²SCAN+rVV10, 0.33 (29%) in optB88-vdW and 0.29 (25%) in RPBE. In rev-vdW-DF2, all of them were too strong. RPBE's error is mostly that of NH₃ and two alkanes, which it binds too weakly or not at all. In rev-vdW-DF2, 7 differences between them of over 0.2 eV (0.61 on average) were 25% off, and 100% had the right sign. So rev-vdW-DF2 missed our pass mark (0.2 eV and 25%, with differences under 50% off and 85% right in sign). Trends between faces are barely tested. No measured case had a halogen, a precursor or a large ligand, or was on Mo or a compound."], "members": [{"member": "C49-TiSi₂(021)", "rev-vdW-DF2": -0.57, "r²SCAN+rVV10": -0.61, "optB88-vdW": -0.46, "RPBE": -0.4}, {"member": "C54-TiSi₂(111)", "rev-vdW-DF2": 0.14, "r²SCAN+rVV10": 0.16, "optB88-vdW": 0.2, "RPBE": 0.16}, {"member": "C54-TiSi₂(131)", "r²SCAN+rVV10": -0.94, "optB88-vdW": -0.75, "RPBE": -0.8}, {"member": "CoSi(100)", "rev-vdW-DF2": 0.16, "r²SCAN+rVV10": 0.04, "optB88-vdW": 0.29, "RPBE": 0.3}, {"member": "CoSi₂(110)", "rev-vdW-DF2": 0.05, "r²SCAN+rVV10": -0.04, "optB88-vdW": 0.06, "RPBE": 0.03}, {"member": "CoSi₂(111)", "rev-vdW-DF2": 0.17, "r²SCAN+rVV10": 0.02, "optB88-vdW": 0.23, "RPBE": 0.19}, {"member": "CsCl-type RuSi(110)", "rev-vdW-DF2": 0.43, "r²SCAN+rVV10": 0.53, "optB88-vdW": 0.49, "RPBE": 0.48}, {"member": "HfSi(210)", "rev-vdW-DF2": -0.06, "r²SCAN+rVV10": -0.1, "optB88-vdW": -0.08, "RPBE": -0.2}, {"member": "IrSi(011)", "rev-vdW-DF2": -0.6, "r²SCAN+rVV10": -0.68, "optB88-vdW": -0.58, "RPBE": -0.68}, {"member": "MnP-type RhSi(011)", "rev-vdW-DF2": -0.58, "r²SCAN+rVV10": -0.59, "optB88-vdW": -0.56}, {"member": "Mo₃Si(110)", "rev-vdW-DF2": 0.17, "r²SCAN+rVV10": 0.19, "optB88-vdW": 0.23, "RPBE": 0.28}, {"member": "Mo₅Si₃(110)", "rev-vdW-DF2": -0.71, "optB88-vdW": -0.72, "RPBE": -0.71}, {"member": "NbSi₂(10-12)", "rev-vdW-DF2": -0.33, "r²SCAN+rVV10": -0.41, "optB88-vdW": -0.3, "RPBE": -0.38}, {"member": "NiSi(010)", "rev-vdW-DF2": -0.65, "r²SCAN+rVV10": -0.8, "optB88-vdW": -0.59, "RPBE": -0.59}, {"member": "NiSi(111)", "rev-vdW-DF2": -0.55, "r²SCAN+rVV10": -0.61, "optB88-vdW": -0.5, "RPBE": -0.47}, {"member": "NiSi₂(111)", "rev-vdW-DF2": 0.13, "r²SCAN+rVV10": 0.22, "optB88-vdW": 0.14, "RPBE": 0.12}, {"member": "PtSi(011)", "rev-vdW-DF2": -0.34, "r²SCAN+rVV10": -0.31, "optB88-vdW": -0.29, "RPBE": -0.18}, {"member": "TaSi₂(10-12)", "rev-vdW-DF2": -0.19, "r²SCAN+rVV10": -0.24, "optB88-vdW": -0.13, "RPBE": -0.09}, {"member": "Ti₅Si₃(0001)", "note": "SiCl2F* has no spin in r²SCAN+rVV10, which would make the slab a stronger magnet. Its energy includes rev-vdW-DF2's change with spin less the clean slab's, of -0.01 eV. SiCl2F* had the program's warning on its electronic state: unconfirmed state. Cl* has no spin in r²SCAN+rVV10, which would make the slab a stronger magnet. Its energy includes rev-vdW-DF2's change with spin less the clean slab's, of -0.03 eV. Cl* had the program's warning on its electronic state: unconfirmed state. SiClF* has no spin in r²SCAN+rVV10, which would make the slab a stronger magnet. Its energy includes rev-vdW-DF2's change with spin less the clean slab's, of -0.01 eV. SiClF* had the program's warning on its electronic state: unconfirmed state.", "rev-vdW-DF2": -1.41, "r²SCAN+rVV10": -1.38, "optB88-vdW": -1.39, "RPBE": -1.12}, {"member": "ZrSi₂(021)", "rev-vdW-DF2": -0.65, "r²SCAN+rVV10": -0.7, "optB88-vdW": -0.56, "RPBE": -0.61}, {"member": "hexagonal MoSi₂(10-11)", "rev-vdW-DF2": -0.66, "r²SCAN+rVV10": -0.78, "optB88-vdW": -0.66, "RPBE": -0.54}, {"member": "tetragonal MoSi₂(110)", "rev-vdW-DF2": -0.1, "r²SCAN+rVV10": -0.25, "optB88-vdW": -0.11, "RPBE": -0.24}, {"member": "tetragonal MoSi₂(112)", "rev-vdW-DF2": -0.24, "r²SCAN+rVV10": -0.27, "optB88-vdW": -0.18, "RPBE": -0.08}, {"member": "tetragonal WSi₂(112)", "rev-vdW-DF2": -0.31, "r²SCAN+rVV10": -0.38, "optB88-vdW": -0.25, "RPBE": -0.14}, {"member": "δ-Ni₂Si(100)", "rev-vdW-DF2": -0.17, "r²SCAN+rVV10": -0.36, "optB88-vdW": -0.02, "RPBE": -0.04}]}, {"quantity": "the barrier, as the rise from the reactants to the highest of them, the top and the products, in eV", "methods_and_checks": ["Plane-wave PAW DFT. rev-vdW-DF2 made the structures and vibrations, from starts that learned potentials proposed, and r²SCAN+rVV10, optB88-vdW and RPBE are single points on those structures. optB88-vdW is close kin to rev-vdW-DF2, so their agreement shows little, and RPBE has no dispersion, so it binds large fragments too weakly. A star marks what is adsorbed. Each fragment is alone in its cell on a clean face, where a film that grows is crowded and rough. Energies are electronic, with no zero-point energy unless they say so. Against 15 barriers of small molecules on Ru, Rh, Ir and NiAl, derived from measurements (three are those of functionals that match molecular beams, one of them RPBE), the mean absolute error was 0.41 eV (46% of the mean size) in rev-vdW-DF2, 0.50 (55%) in r²SCAN+rVV10, 0.35 (39%) in optB88-vdW and 0.16 (18%) in RPBE. On average rev-vdW-DF2 put the 7 from the gas 0.56 eV (77%) too low, the 5 splittings on the surface 0.29 eV (31%) too low and the 3 recombinations 0.28 eV (22%) too high. In rev-vdW-DF2, 29 differences between them of over 0.2 eV (0.87 on average) were 58% off, and 86% had the right sign. So rev-vdW-DF2 missed our pass mark (0.2 eV and 25%, with differences under 50% off and 85% right in sign). RPBE met it. Trends between faces are barely tested. No measured case had a halogen, a precursor or a large ligand, or was on Mo or a silicide."]}]}